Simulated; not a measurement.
{"formula": "NiV3(PO4)4", "space_group": "Pm", "property": "effective masses", "method": {"name": "r²SCAN+U without spin–orbit coupling or phonons, as the bare bands' conductivity masses, averaged over each edge's carriers at 300 K", "program": "The DFT code and BoltzTraP2 26.3.1"}, "notes": ["A carrier's mass is the harmonic mean over directions.", "The distance to the next band is the least at one k-point, among the states within 0.1 eV of the edge.", "A density-of-states mass is that of one band with both spins which would hold as many carriers.", "The moments are held in their order, which a real crystal may have lost at 300 K. Another order, even of nearly the same energy, can halve or double a heavy mass.", "Values are capped at 50 mₑ. A heavier mass is only rough, and the interpolation's noise can make it far too light.", "These masses can depend strongly on the U, and with the same U two codes differed by a quarter in one of our tests. Real carriers in such a crystal may hop as small polarons, which are left out.", "Coordinates of k are in the reciprocal axes of the conventional cell.", "The remaining notes are on the crystal's structure and ground state.", "In our tests on oxides, the gap in r²SCAN with a U missed measured ones by 0.5 eV on average, and was about as often too wide as too narrow.", "r²SCAN+U can choose the wrong magnetic order, or give one to a crystal that really has none."], "caution": "Some of these results are doubtful; see the notes after them.", "structure": {"cell": {"a": 4.795, "b": 5.737, "c": 9.833, "beta": 90.39}, "sites": [["Ni", "1a", 0.0184, 0, 0], ["V", "1a", 0.4325, 0, 0.5057], ["V", "1b", 0.5211, 0.5, 0.0506], ["V", "1b", 0.9304, 0.5, 0.5419], ["P", "1a", 0.5409, 0, 0.1831], ["P", "1a", 0.8629, 0, 0.6831], ["P", "1b", 0.0823, 0.5, 0.8709], ["P", "1b", 0.3596, 0.5, 0.3646], ["O", "1a", 0.1712, 0, 0.6515], ["O", "1a", 0.2312, 0, 0.1672], ["O", "1a", 0.6269, 0, 0.3312], ["O", "1a", 0.8024, 0, 0.8317], ["O", "1b", 0.1187, 0.5, 0.7185], ["O", "1b", 0.294, 0.5, 0.2125], ["O", "1b", 0.6698, 0.5, 0.3906], ["O", "1b", 0.7708, 0.5, 0.9013], ["O", "2c", 0.2402, 0.2968, 0.9439], ["O", "2c", 0.2115, 0.2928, 0.4384], ["O", "2c", 0.684, 0.2126, 0.1066], ["O", "2c", 0.713, 0.2073, 0.6058]], "relaxed_in": "r²SCAN+U (U = 2.4 eV on Ni and 1 eV on V)", "starting_structure": "a calculated one from the Materials Project"}, "values": {"electron_mass_mₑ": 5.5, "electron_masses_by_direction_mₑ": {"along b": 3.8, "along a": 3.8, "along c": 48}, "electron_density_of_states_mass_mₑ": 3.2, "effective_density_of_conduction_states_at_300_K_per_cm3": 1.4e+20, "conduction_bottom_at": "zone-boundary point k = (0.5, 0.5, −0.5)", "distance_to_the_next_conduction_band_of_its_spin_eV": 0.37, "distance_to_the_conduction_bottom_of_the_other_spin_eV": 1.13, "hole_mass_mₑ": 5.6, "hole_masses_by_direction_mₑ": {"along b": 3.4, "along a": 4.2, "along c": "over 50"}, "hole_density_of_states_mass_mₑ": 3.8, "effective_density_of_valence_states_at_300_K_per_cm3": 1.8e+20, "valence_top_at": "zone-boundary point k = (0, 0.5, 0.5)", "distance_to_the_next_valence_band_of_its_spin_eV": 0.13, "distance_to_the_valence_top_of_the_other_spin_eV": 1.62}, "ground_state": {"method": "r²SCAN+U", "program": "dft", "energy_above_hull_meV_per_atom": 46, "magnetic_order": "ferromagnetic"}, "notes_on_the_results": {"notes": ["Holes, whose edge lies at the zone-boundary point k = (0, 0.5, 0.5): 3.35 mₑ along b, 4.23 along a and 350 along c, with a harmonic mean of 5.58. Their density-of-states mass, that of one band with both spins which would hold as many carriers as all their valleys do, is 3.76 mₑ. At the edge's own wavevector, the next band of its spin lies 0.14 eV lower. Among the states within 0.1 eV of the edge, that vertical distance falls to about 0.13 eV. The other spin's edge lies about 1.62 eV lower.", "The gap of these bands, 0.16 eV, is well under HSE06's, 1.41, but HSE06 can overstate the gaps of such compounds, so either may be the nearer.", "The real crystal may be a metal, without these band edges."], "on_the_method": {"known_error": "We have no test on magnets or on bands as narrow as its electrons' and holes', whose masses depend strongly on the functional and the U, and whose real carriers often hop as small polarons."}}, "run_times": {"this_property": ["r²SCAN+U single point with band energies, 4 runs (24 atoms, 168 k-points, spin-polarised): from 49 s (bands at 57 k-points) to 2.2 min (bands at 320 k-points) on 16 vCPUs (AMD EPYC), summing to 6.3 min.", "BoltzTraP2, band interpolation and Boltzmann transport (24 atoms, 4 bands, 299 irreducible k-points): 5 s on 4 vCPUs (AMD EPYC).", "Together these used 1.7 vCPU-hours."]}}